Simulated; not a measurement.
{"formula": "ZrH", "space_group": "P4_2/mmc", "property": "plasma frequency and Fermi velocity", "method": {"name": "r²SCAN", "program": "The DFT code and BoltzTraP2 26.3.1", "known_error": "In our tests on 28 metals, its plasma frequencies missed the measured ones by 13% in the median and were mostly too high, most of all in the magnets Fe and FeSn, at 1.7 and 2.6 times the measured."}, "notes": ["BoltzTraP2 interpolated the bands from 330 irreducible k-points. The sums over the Fermi surface are at 300 K, without spin–orbit coupling. The plasma frequency is Drude's, unscreened. All electrons are taken to have one mean free path λ, which isn't calculated. Correlations that make electrons heavier are left out."], "structure": {"cell": {"a": 3.247, "c": 4.973}, "sites": [["Zr", "2c", 0, 0.5, 0], ["H", "2e", 0, 0, 0.25]], "relaxed_in": "r²SCAN", "starting_structure": "a measured one, of the deuterated compound, from the Crystallography Open Database"}, "values": {"plasma_frequency_eV": 3.91, "rms_fermi_velocity_1e5_m_per_s": 4.22, "resistivity_times_mean_free_path_1e-16_ohm_m2": 14.2, "lowest_plasma_frequency_eV": 3.19, "highest_plasma_frequency_eV": 5.07, "resistivity_times_mean_free_path_along_best_axis_1e-16_ohm_m2": 8.83, "resistivity_times_mean_free_path_along_worst_axis_1e-16_ohm_m2": 20.5}, "ground_state": {"method": "r²SCAN", "program": "dft", "energy_above_hull_meV_per_atom": 0, "magnetic_order": "none"}, "notes_on_the_results": {"notes": ["The plasma frequency is 3.19 eV in the ab plane and 5.07 along c, with a root mean square of 3.91. On their own k-mesh, these sums have 0.43 states per eV and atom at the Fermi level.", "The resistivity times λ is 20.5 × 10⁻¹⁶ Ω m² in the ab plane and 8.83 along c, with a harmonic mean of 14.2."]}, "run_times": {"this_property": ["r²SCAN single point with band energies, 3 runs (4 atoms, 810 k-points): from 6 s (bands at 144 k-points) to 8 s (bands at 320 k-points) on 4 vCPUs (AMD EPYC), summing to 22 s.", "BoltzTraP2, band interpolation and Boltzmann transport, 2 runs (4 atoms, 3 bands): 5 s (330 irreducible k-points) and 7 s (144 irreducible k-points) on 4 vCPUs (AMD EPYC).", "Together these used 2.3 vCPU-minutes."]}}